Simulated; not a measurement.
{"formula": "Na3Fe3(PO4)4", "space_group": "C2/c", "property": "a calculation that gave no result", "of": {"calculation": "magnetocrystalline anisotropy", "settings": {"functional": "r2SCAN", "self-consistent": false}}, "method": {"name": "magnetocrystalline anisotropy, for the crystal as relaxed in r²SCAN+U (U = 2.5 eV on Fe)", "program": "dft"}, "notes": ["The remaining notes are on the crystal's structure and ground state.", "A non-collinear magnetic order, of which none was calculated, may be lower.", "In our tests on oxides, the gap in r²SCAN with a U missed measured ones by 0.5 eV on average, and was about as often too wide as too narrow.", "r²SCAN+U can choose the wrong magnetic order, or give one to a crystal that really has none."], "structure": {"cell": {"a": 19.561, "b": 6.408, "c": 10.613, "beta": 91.73}, "sites": [["Na", "4e", 0, 0.6276, 0.25], ["Na", "8f", 0.0829, 0.1375, 0.471], ["Fe", "4c", 0.25, 0.25, 0], ["Fe", "8f", 0.156, 0.4754, 0.2479], ["P", "8f", 0.0867, 0.3399, 0.9905], ["P", "8f", 0.2019, 0.0214, 0.7425], ["O", "8f", 0.0249, 0.2088, 0.9581], ["O", "8f", 0.0832, 0.4549, 0.1187], ["O", "8f", 0.0948, 0.4881, 0.3878], ["O", "8f", 0.1513, 0.2008, 0.9934], ["O", "8f", 0.1577, 0.2116, 0.7136], ["O", "8f", 0.1574, 0.1644, 0.2744], ["O", "8f", 0.2436, 0.4433, 0.1467], ["O", "8f", 0.2463, 0.4805, 0.8647]], "relaxed_in": "r²SCAN+U (U = 2.5 eV on Fe)", "starting_structure": "a measured one from the Crystallography Open Database"}, "ground_state": {"method": "r²SCAN+U", "program": "dft", "energy_above_hull_meV_per_atom": 0, "magnetic_order": "antiferromagnetic"}, "notes_on_the_results": {"notes": ["The anisotropy is not settled, since the spins' response to spin–orbit coupling comes out unstable. An unstable response may be the method's fault, or the calculated collinear order may be no minimum."]}, "run_times": {"this_calculation": ["r²SCAN single point with force-theorem magnetic anisotropy, stopped by an error, 2 runs (104 atoms, 12 k-points, spin-polarised): 22 to 23 min each on 16 vCPUs (AMD EPYC).", "r²SCAN single point with force-theorem magnetic anisotropy, stopped by an error (104 atoms, 12 k-points, spin-polarised): 19 min on 32 vCPUs (AMD EPYC).", "Together these used 22 vCPU-hours."]}}